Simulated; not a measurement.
{"subject": "Diffusion of Ge in place of Si, with one Si vacancy, at charge 0, along the Σ3 (111)[1-10] symmetric tilt boundary of Si (diamond)", "series": ["Vacancies, alone or with a guest, diffusing along the Σ3 (111)[1-10] symmetric tilt boundary of Si (diamond), in which the moving element or its charge changes", "Diffusion of Ge in place of Si, with one Si vacancy, at charge 0, along grain boundaries of Si (diamond), in which the boundary changes"], "method": "Plane-wave PAW r²SCAN, at a cutoff of 360 eV, with no spin–orbit coupling, zero-point energy, tunnelling or entropy. The periodic cell has 180 sites and one defect, 11.5 Å from its images. Its size is fixed, as are the atoms at its second boundary, 15.7 Å away. The perfect crystal's cell has 216 sites, and meshes that are about as dense. A learned potential proposed the defect's forms and the hops between them, some of several atoms at once, within about 4.5 Å of the boundary. An optimiser of ours then relaxed on r²SCAN's forces the forms that might be lowest, and the forms and saddles of the lowest routes, aiming at 0.03 eV/Å, on 4 k-points and with a Gaussian smearing of 0.01 eV. Those runs had no spin. For some lesser hop it found only a path that stays under the route's top, and no saddle. Hops in which atoms pass from site to site in a ring round the cell were left out. Each relaxed hop was traced from end to end, in steps that move no atom by more than about 0.7 Å, so a short one may have no points but its ends and its top. No frequencies were calculated. Each energy is a single point on 4 k-points, with a search for lower electronic states, extrapolated from a smearing of 0.01 eV. In the hybrids that search is the program's lighter one. The other methods are such single points on r²SCAN's deciding structures, on 4 k-points, scaled to their own volume of Si: HSE06 (300 eV, lengths × 0.999), DD-PBE0 (300 eV, lengths × 1.0024) and PBEsol (300 eV, lengths × 0.9978). Lengths, charges and moments are r²SCAN's. DD-PBE0 is a dielectric-dependent hybrid, whose share of exact exchange, 0.085, is one over r²SCAN's electronic permittivity of the host. Levels are means over the k-points, counted from the perfect crystal's valence edge. One with little share near the defect is the host's. A route is a chain of hops that carries Ge on without end, at least partly along the named direction, and its migration barrier is its highest point over that defect's lowest form. A guest and its vacancy or extra atom travel together, within about half the cell's width, so routes on which they part are left out. Each migration barrier counts from the lowest state in its own cell, so where the boundary binds the mover it can have a higher one than the crystal and still carry more.", "known_errors": "In random cases with a gap, a second search, twice as hard and on another potential, changed the easiest direction's value by 0.14 eV on average (10% of the mean value), and by over 0.1 eV in 2 of 12, and the other direction's by 0.05 eV on average (3% of the mean value), and by over 0.1 eV in 1 of 10. In tests, mostly of metals' grain boundaries, a new search in a cell of about twice the area changed the easiest direction's value by 0.15 eV on average (8% of the mean value), and by over 0.1 eV in 7 of 12, and the other direction's by 0.13 eV on average (6% of the mean value), and by over 0.1 eV in 3 of 11. One ordered boundary or interface at 0 K isn't a real one, which is more disordered and has many routes.", "lab_check": "Too few measurements could be compared to pass or fail our migration barriers in semiconductors. The mean error of r²SCAN was 1.39 eV for 5 activation energies of guests in polycrystalline Si, two of them of one guest (51% of their size, with 4 of ours too low). A dopant's measured one includes the cost of forming the defect that carries it, which a migration barrier doesn't. Counted instead from the dopant on its site, as we did only afterwards, As's two values are 30 and 33% too low.", "clean_boundary": {"method": "r²SCAN", "crystal": "diamond", "sigma": 3, "disorientation_deg": 60.0, "energy_J_m2": 0.018, "excess_volume_A": 0.02, "roomiest_hole_radius_A": 2.52, "roomiest_hole_radius_in_the_bulk_A": 2.36, "repeat_in_coincidence_cells": 1, "found_by": "A search of 1,403 trials on interatomic potentials, ranked by the learned PET-MAD, varied the grains' slide, the boundary's number of atoms and its repeat, at the crystal's composition. r²SCAN relaxed the lowest candidates, and this is the lowest of those that ended soundly, or the simplest that ties with it."}, "gap_of_the_perfect_crystal_eV": {"r²SCAN": 0.77, "HSE06": 1.13, "DD-PBE0": 0.99, "PBEsol": 0.47}, "doubts": ["Some of these results are doubtful; see the notes after them."], "in_the_perfect_crystal": [{"defect": "Ge in place of Si, with one Si vacancy", "searched": {"PET-MAD": {"starts": 21, "forms": 9, "paths": 45}, "r²SCAN": {"forms": 5, "paths": 3, "further_tops_looked_at": 11}}, "forms": [{"form": "A", "Ge": {"neighbours_A": {"Si": [2.4, 2.4, 2.53]}, "next_atom_beyond_those_A": 3.11, "Voronoi_volume_A3": 23.1, "from_the_nearest_Si_site_A": 0.4, "Bader_charge_e": -0.2}, "emptiest_Si_site_before_it_was_emptied": {"neighbours_A": {"Si": [2.36, 2.36, 2.36, 2.36]}, "next_atom_beyond_those_A": 3.85, "Voronoi_volume_A3": 20.2}, "nearest_atom_to_that_site_now_A": 2.07, "Ge_to_that_A": 2.07, "levels": {"r²SCAN": {"highest_filled": {"eV": -0.03, "share_near_the_defect": 0.26}, "lowest_empty": {"eV": 0.55, "share_near_the_defect": 0.47}}, "HSE06": {"highest_filled": {"eV": 0.01, "share_near_the_defect": 0.29}, "lowest_empty": {"eV": 0.88, "share_near_the_defect": 0.49}}}, "over_the_lowest_form_eV": {"r²SCAN": 0.0}}, {"form": "B", "Ge": {"neighbours_A": {"Si": [2.39, 2.39, 2.4, 2.4]}, "next_atom_beyond_those_A": 3.79, "Voronoi_volume_A3": 20.9, "from_the_nearest_Si_site_A": 0.06, "Bader_charge_e": -0.38}, "emptiest_Si_site_before_it_was_emptied": {"neighbours_A": {"Si": [2.36, 2.36, 2.36, 2.36]}, "next_atom_beyond_those_A": 3.85, "Voronoi_volume_A3": 20.2}, "nearest_atom_to_that_site_now_A": 2.09, "Ge_to_that_A": 4.46, "levels": {"r²SCAN": {"highest_filled": {"eV": -0.06, "share_near_the_defect": 0.22}, "lowest_empty": {"eV": 0.59, "share_near_the_defect": 0.42}}}, "over_the_lowest_form_eV": {"r²SCAN": 0.2}}, {"form": "C", "Ge": {"neighbours_A": {"Si": [2.38, 2.39, 2.4, 2.4]}, "next_atom_beyond_those_A": 3.73, "Voronoi_volume_A3": 20.8, "from_the_nearest_Si_site_A": 0.05, "Bader_charge_e": -0.38}, "emptiest_Si_site_before_it_was_emptied": {"neighbours_A": {"Si": [2.36, 2.36, 2.36, 2.36]}, "next_atom_beyond_those_A": 3.85, "Voronoi_volume_A3": 20.2}, "nearest_atom_to_that_site_now_A": 2.05, "Ge_to_that_A": 3.84, "levels": {"r²SCAN": {"highest_filled": {"eV": -0.05, "share_near_the_defect": 0.23}, "lowest_empty": {"eV": 0.58, "share_near_the_defect": 0.4}}}, "over_the_lowest_form_eV": {"r²SCAN": 0.21}}], "main_hops": [{"hop": 1, "between_forms": ["A", "A"], "atoms_that_move_A": [["Ge", 1.76]], "Ge_at_the_top": {"neighbours_A": {"Si": [2.75, 2.76, 2.76, 2.77, 2.78, 2.79]}, "next_atom_beyond_those_A": 4.02, "Voronoi_volume_A3": 21.4, "Bader_charge_e": -0.03, "moment_muB": 0.04}, "levels": {"r²SCAN": {"highest_filled": {"eV": 0.14, "share_near_the_defect": 0.34}, "lowest_empty": {"eV": 0.4, "share_near_the_defect": 0.46}, "cell_moment_muB": 2.0}}, "top_over_its_two_ends_eV": {"r²SCAN": [0.3, 0.3]}, "top_over_the_lowest_form_eV": {"r²SCAN": 0.3}}, {"hop": 2, "between_forms": ["C", "B"], "atoms_that_move_A": [["Si", 1.84]], "Si_at_the_top": {"neighbours_A": {"Si": [2.67, 2.68, 2.68, 2.72, 2.75, 2.75]}, "next_atom_beyond_those_A": 4.0, "Voronoi_volume_A3": 20.2, "Bader_charge_e": 0.09, "moment_muB": 0.07}, "levels": {"r²SCAN": {"highest_filled": {"eV": 0.07, "share_near_the_defect": 0.33}, "lowest_empty": {"eV": 0.25, "share_near_the_defect": 0.47}, "cell_moment_muB": 2.0}, "HSE06": {"highest_filled": {"eV": 0.1, "share_near_the_defect": 0.35}, "lowest_empty": {"eV": 0.51, "share_near_the_defect": 0.5}, "cell_moment_muB": 2.0}}, "top_over_its_two_ends_eV": {"r²SCAN": [0.31, 0.32]}, "top_over_the_lowest_form_eV": {"r²SCAN": 0.52}}], "lowest_route_in_any_direction": {"hops_in_a_repeat": 10, "repeat_A": 3.85, "highest_hop": 2, "migration_barrier_eV": {"r²SCAN": 0.52, "HSE06": 0.61, "DD-PBE0": 0.57, "PBEsol": 0.34}}}], "at_the_boundary": [{"defect": "Ge in place of Si, with one Si vacancy", "searched": {"PET-MAD": {"starts": 50, "forms": 28, "paths": 89}, "r²SCAN": {"forms": 14, "paths": 10, "further_tops_looked_at": 11}}, "forms": [{"form": "A", "Ge": {"height_A": 1.3, "neighbours_A": {"Si": [2.4, 2.4, 2.44]}, "next_atom_beyond_those_A": 3.51, "Voronoi_volume_A3": 24.7, "from_the_nearest_Si_site_A": 0.18, "Bader_charge_e": -0.23, "moment_muB": 0.03}, "emptiest_Si_site_before_it_was_emptied": {"height_A": 1.98, "neighbours_A": {"Si": [2.36, 2.36, 2.36, 2.36]}, "next_atom_beyond_those_A": 3.85, "Voronoi_volume_A3": 20.0}, "nearest_atom_to_that_site_now_A": 2.15, "Ge_to_that_A": 2.19, "levels": {"r²SCAN": {"highest_filled": {"eV": 0.4, "share_near_the_defect": 0.5}, "lowest_empty": {"eV": 0.63, "share_near_the_defect": 0.51}, "cell_moment_muB": 0.5}, "HSE06": {"highest_filled": {"eV": 0.61, "share_near_the_defect": 0.53}, "lowest_empty": {"eV": 0.89, "share_near_the_defect": 0.54}, "cell_moment_muB": 0.5}}, "over_the_lowest_form_eV": {"r²SCAN": 0.0}}, {"form": "B", "Ge": {"height_A": 0.84, "neighbours_A": {"Si": [2.44, 2.44, 2.44]}, "next_atom_beyond_those_A": 3.49, "Voronoi_volume_A3": 24.7, "from_the_nearest_Si_site_A": 0.35, "Bader_charge_e": -0.18}, "emptiest_Si_site_before_it_was_emptied": {"height_A": 1.19, "neighbours_A": {"Si": [2.36, 2.36, 2.36, 2.38]}, "next_atom_beyond_those_A": 3.85, "Voronoi_volume_A3": 20.5}, "nearest_atom_to_that_site_now_A": 2.03, "Ge_to_that_A": 2.03, "levels": {"r²SCAN": {"highest_filled": {"eV": 0.11, "share_near_the_defect": 0.49}, "lowest_empty": {"eV": 0.51, "share_near_the_defect": 0.52}}}, "over_the_lowest_form_eV": {"r²SCAN": 0.06}}, {"form": "C", "Ge": {"height_A": 1.86, "neighbours_A": {"Si": [2.4, 2.41, 2.43]}, "next_atom_beyond_those_A": 3.5, "Voronoi_volume_A3": 24.3, "from_the_nearest_Si_site_A": 0.18, "Bader_charge_e": -0.22, "moment_muB": 0.04}, "emptiest_Si_site_before_it_was_emptied": {"height_A": 1.19, "neighbours_A": {"Si": [2.36, 2.36, 2.36, 2.38]}, "next_atom_beyond_those_A": 3.85, "Voronoi_volume_A3": 20.5}, "nearest_atom_to_that_site_now_A": 2.15, "Ge_to_that_A": 2.19, "levels": {"r²SCAN": {"highest_filled": {"eV": 0.41, "share_near_the_defect": 0.5}, "lowest_empty": {"eV": 0.62, "share_near_the_defect": 0.5}, "cell_moment_muB": 0.5}}, "over_the_lowest_form_eV": {"r²SCAN": 0.07}}, {"form": "D", "Ge": {"height_A": 2.36, "neighbours_A": {"Si": [2.44, 2.45, 2.45]}, "next_atom_beyond_those_A": 3.47, "Voronoi_volume_A3": 24.0, "from_the_nearest_Si_site_A": 0.38, "Bader_charge_e": -0.17}, "emptiest_Si_site_before_it_was_emptied": {"height_A": 4.33, "neighbours_A": {"Si": [2.36, 2.36, 2.36, 2.36]}, "next_atom_beyond_those_A": 3.85, "Voronoi_volume_A3": 20.2}, "nearest_atom_to_that_site_now_A": 1.97, "Ge_to_that_A": 1.97, "levels": {"r²SCAN": {"highest_filled": {"eV": 0.09, "share_near_the_defect": 0.46}, "lowest_empty": {"eV": 0.5, "share_near_the_defect": 0.51}}}, "over_the_lowest_form_eV": {"r²SCAN": 0.08}}, {"form": "E", "Ge": {"height_A": 1.96, "neighbours_A": {"Si": [2.39, 2.4, 2.4, 2.4]}, "next_atom_beyond_those_A": 3.84, "Voronoi_volume_A3": 21.0, "from_the_nearest_Si_site_A": 0.02, "Bader_charge_e": -0.36, "moment_muB": -0.0}, "emptiest_Si_site_before_it_was_emptied": {"height_A": 1.98, "neighbours_A": {"Si": [2.36, 2.36, 2.36, 2.36]}, "next_atom_beyond_those_A": 3.85, "Voronoi_volume_A3": 20.0}, "nearest_atom_to_that_site_now_A": 2.14, "Ge_to_that_A": 3.94, "levels": {"r²SCAN": {"highest_filled": {"eV": 0.4, "share_near_the_defect": 0.53}, "lowest_empty": {"eV": 0.63, "share_near_the_defect": 0.52}, "cell_moment_muB": 0.5}}, "over_the_lowest_form_eV": {"r²SCAN": 0.23}}, {"form": "F", "Ge": {"height_A": 1.82, "neighbours_A": {"Si": [2.39, 2.4, 2.45, 2.47]}, "next_atom_beyond_those_A": 3.68, "Voronoi_volume_A3": 21.1, "from_the_nearest_Si_site_A": 0.23, "Bader_charge_e": -0.3, "moment_muB": 0.0}, "emptiest_Si_site_before_it_was_emptied": {"height_A": 1.19, "neighbours_A": {"Si": [2.36, 2.36, 2.36, 2.38]}, "next_atom_beyond_those_A": 3.85, "Voronoi_volume_A3": 20.5}, "nearest_atom_to_that_site_now_A": 2.01, "Ge_to_that_A": 3.66, "levels": {"r²SCAN": {"highest_filled": {"eV": -0.06, "share_near_the_defect": 0.31}, "lowest_empty": {"eV": 0.6, "share_near_the_defect": 0.46}}}, "over_the_lowest_form_eV": {"r²SCAN": 0.25}}], "main_hops": [{"hop": 1, "between_forms": ["A", "C"], "atoms_that_move_A": [["Ge", 2.02]], "Ge_at_the_top": {"height_A": 1.59, "neighbours_A": {"Si": [2.73, 2.77, 2.8, 2.82, 2.84, 2.86]}, "next_atom_beyond_those_A": 3.79, "Voronoi_volume_A3": 22.1, "Bader_charge_e": -0.04, "moment_muB": 0.01}, "levels": {"r²SCAN": {"highest_filled": {"eV": 0.32, "share_near_the_defect": 0.45}, "lowest_empty": {"eV": 0.44, "share_near_the_defect": 0.47}, "cell_moment_muB": 0.5}}, "top_over_its_two_ends_eV": {"r²SCAN": [0.37, 0.3]}, "top_over_the_lowest_form_eV": {"r²SCAN": 0.37}}, {"hop": 2, "between_forms": ["one that isn't listed", "one that isn't listed"], "atoms_that_move_A": [["Si", 2.28]], "Si_at_the_top": {"height_A": 1.59, "neighbours_A": {"Si": [2.65, 2.7, 2.73, 2.78, 2.78, 2.81]}, "next_atom_beyond_those_A": 3.79, "Voronoi_volume_A3": 20.8, "Bader_charge_e": 0.07, "moment_muB": 0.02}, "levels": {"r²SCAN": {"highest_filled": {"eV": 0.28, "share_near_the_defect": 0.49}, "lowest_empty": {"eV": 0.36, "share_near_the_defect": 0.51}, "cell_moment_muB": 0.5}, "HSE06": {"highest_filled": {"eV": 0.41, "share_near_the_defect": 0.53}, "lowest_empty": {"eV": 0.53, "share_near_the_defect": 0.54}, "cell_moment_muB": 0.5}}, "top_over_the_lowest_form_eV": {"r²SCAN": 0.64}}, {"hop": 3, "between_forms": ["E", "F"], "atoms_that_move_A": [["Si", 2.32]], "Si_at_the_top": {"height_A": 1.59, "neighbours_A": {"Si": [2.66, 2.68, 2.75, 2.77, 2.8, 2.82]}, "next_atom_beyond_those_A": 3.8, "Voronoi_volume_A3": 20.9, "Bader_charge_e": 0.06, "moment_muB": 0.01}, "levels": {"r²SCAN": {"highest_filled": {"eV": 0.28, "share_near_the_defect": 0.48}, "lowest_empty": {"eV": 0.36, "share_near_the_defect": 0.5}, "cell_moment_muB": 0.5}, "HSE06": {"highest_filled": {"eV": 0.42, "share_near_the_defect": 0.51}, "lowest_empty": {"eV": 0.55, "share_near_the_defect": 0.53}, "cell_moment_muB": 0.5}}, "top_over_its_two_ends_eV": {"r²SCAN": [0.43, 0.42]}, "top_over_the_lowest_form_eV": {"r²SCAN": 0.66}}], "lowest_route_along_[1-10]": {"hops_in_a_repeat": 10, "repeat_A": {"[1-10]": 1.93, "[11-2]": 3.34}, "highest_hop": 3, "migration_barrier_eV": {"r²SCAN": 0.66, "HSE06": 0.69, "DD-PBE0": 0.64, "PBEsol": 0.4}}, "lowest_route_along_[11-2]": {"hops_in_a_repeat": 10, "repeat_A": {"[1-10]": 1.93, "[11-2]": 3.34}, "highest_hop": 3, "migration_barrier_eV": {"r²SCAN": 0.66, "HSE06": 0.69, "DD-PBE0": 0.64, "PBEsol": 0.4}}}], "result": {"in the perfect crystal": {"migration_barrier_eV": {"r²SCAN": 0.52, "HSE06": 0.61, "DD-PBE0": 0.57, "PBEsol": 0.34}}, "along [1-10]": {"migration_barrier_eV": {"r²SCAN": 0.66, "HSE06": 0.69, "DD-PBE0": 0.64, "PBEsol": 0.4}}, "along [11-2]": {"migration_barrier_eV": {"r²SCAN": 0.66, "HSE06": 0.69, "DD-PBE0": 0.64, "PBEsol": 0.4}}, "segregation_energy_eV_negative_if_bound": {"r²SCAN": -0.19, "HSE06": -0.06, "DD-PBE0": -0.13, "PBEsol": -0.11}, "easiest_top_over_the_lowest_state_in_the_perfect_crystal_eV": {"r²SCAN": 0.47, "HSE06": 0.63, "DD-PBE0": 0.52, "PBEsol": 0.29}, "easiest_direction_less_the_perfect_crystal_eV": {"r²SCAN": 0.15, "HSE06": 0.08, "DD-PBE0": 0.08, "PBEsol": 0.05}, "agreement": "In r²SCAN, HSE06 and DD-PBE0 the migration barrier is higher along the boundary. In PBEsol the difference is within 0.05 eV of zero. They span 0.10 eV, or 67% of the largest.", "with_the_segregation_energy_counted": {"about": "That difference plus the segregation energy is the change in the activation energy of the flux that this defect carries, while it's dilute and in equilibrium with the perfect crystal. A strongly bound one soon fills its sites, and then gains less. Another defect may carry more.", "easiest_direction_less_the_perfect_crystal_eV": {"r²SCAN": -0.05, "HSE06": 0.02, "DD-PBE0": -0.05, "PBEsol": -0.05}, "agreement": "In r²SCAN, HSE06, DD-PBE0 and PBEsol the difference is within 0.05 eV of zero."}, "log10_rates": {"about": "The common logarithm of (kT/h) exp(−E/kT), per second, with that migration barrier as E. The prefactor is assumed, and entropies and correlation are left out, so it may be off by a few powers of ten. It's for a defect that is already there.", "at_400_C": {"easiest direction": {"r²SCAN": 8.2, "HSE06": 8.0, "DD-PBE0": 8.4, "PBEsol": 10.2, "spread": 2.2}, "perfect crystal": {"r²SCAN": 9.3, "HSE06": 8.6, "DD-PBE0": 8.9, "PBEsol": 10.6, "spread": 2.0}}, "at_1000_C": {"easiest direction": {"r²SCAN": 10.8, "HSE06": 10.7, "DD-PBE0": 10.9, "PBEsol": 11.8, "spread": 1.1}, "perfect crystal": {"r²SCAN": 11.4, "HSE06": 11.0, "DD-PBE0": 11.2, "PBEsol": 12.1, "spread": 1.1}}}}, "structures": {"of": "Ge in place of Si, with one Si vacancy, at the boundary, relaxed in r²SCAN", "cell_A": [[11.549, 0.0, 0.0], [5.7745, 10.0017, 0.0], [0.0, 0.0, 31.4711]], "boundary_at_z_A": 15.74, "symbols": "Si Si Si Si Si Si Si Si Si Si Si Si Si Si Si Si Si Si Si Si Si Si Si Si Si Si Si Si Si Si Si Si Si Si Si Si Si Si Si Si Si Si Si Si Si Si Si Si Si Si Si Si Si Si Si Si Si Si Si Si Si Si Si Si Si Si Si Si Si Si Si Si Si Si Si Si Si Si Si Si Si Si Si Si Si Si Si Si Si Si Si Si Si Si Si Si Si Si Si Si Si Si Si Si Si Si Si Si Si Si Si Si Si Si Si Si Si Si Si Si Si Si Si Si Si Si Si Si Si Si Si Si Si Si Si Si Si Si Si Si Si Si Si Si Si Si Si Si Si Si Si Si Si Si Si Si Si Si Si Si Si Si Si Si Si Si Si Si Si Si Si Si Si Si Si Si Si Si Ge", "lowest_form_A": [[3.85, 1.11, 1.19], [1.92, 0.0, 1.98], [1.92, 0.0, 29.49], [3.85, 1.11, 30.28], [5.77, 4.44, 1.19], [3.85, 3.33, 1.98], [3.85, 3.33, 29.49], [5.77, 4.44, 30.28], [7.7, 7.78, 1.19], [5.77, 6.67, 1.98], [5.77, 6.67, 29.49], [7.7, 7.78, 30.28], [7.7, 1.11, 1.19], [5.77, 0.0, 1.98], [5.77, 0.0, 29.49], [7.7, 1.11, 30.28], [9.62, 4.44, 1.19], [7.7, 3.33, 1.98], [7.7, 3.33, 29.49], [9.62, 4.44, 30.28], [11.55, 7.78, 1.19], [9.62, 6.67, 1.98], [9.62, 6.67, 29.49], [11.55, 7.78, 30.28], [11.55, 1.11, 1.19], [9.62, 0.0, 1.98], [9.62, 0.0, 29.49], [11.55, 1.11, 30.28], [13.47, 4.44, 1.19], [11.55, 3.33, 1.98], [11.55, 3.33, 29.49], [13.47, 4.44, 30.28], [15.4, 7.78, 1.19], [13.47, 6.67, 1.98], [13.47, 6.67, 29.49], [15.4, 7.78, 30.28], [1.92, 0.0, 4.34], [1.92, 2.22, 5.12], [1.92, 2.22, 7.49], [3.83, 1.1, 8.3], [3.81, 1.09, 10.68], [1.91, 0.0, 11.61], [1.93, 2.19, 16.87], [1.93, -0.01, 17.7], [1.93, -0.01, 20.06], [3.85, 1.1, 20.84], [3.85, 1.11, 23.2], [1.93, 2.22, 23.99], [1.93, 2.22, 26.35], [1.92, -0.0, 27.14], [3.85, 3.33, 4.34], [3.85, 5.56, 5.12], [3.85, 5.56, 7.47], [5.78, 4.45, 8.25], [5.78, 4.44, 10.6], [3.86, 3.34, 11.39], [3.86, 3.32, 13.74], [3.84, 5.56, 14.54], [3.85, 5.55, 16.91], [3.85, 3.32, 17.68], [3.85, 3.32, 20.05], [5.77, 4.44, 20.83], [5.78, 4.44, 23.2], [3.85, 5.55, 23.99], [3.85, 5.55, 26.35], [3.85, 3.33, 27.14], [5.77, 6.67, 4.34], [5.78, 8.89, 5.12], [5.78, 8.89, 7.49], [7.7, 7.8, 8.3], [7.7, 7.82, 10.68], [5.77, 6.66, 11.39], [5.78, 6.68, 13.74], [5.8, 8.9, 14.48], [5.79, 8.89, 16.86], [5.78, 6.67, 17.68], [5.78, 6.67, 20.05], [7.7, 7.77, 20.84], [7.7, 7.77, 23.2], [5.78, 8.89, 23.99], [5.78, 8.89, 26.35], [5.78, 6.67, 27.14], [5.77, 0.0, 4.34], [5.77, 2.22, 5.13], [5.76, 2.22, 7.49], [7.7, 1.11, 8.26], [7.7, 1.11, 10.61], [5.77, 0.0, 11.4], [5.76, 0.0, 13.74], [5.78, 2.22, 14.53], [5.78, 2.22, 16.91], [5.77, -0.0, 17.69], [5.77, -0.01, 20.05], [7.7, 1.1, 20.83], [7.7, 1.11, 23.2], [5.78, 2.22, 23.98], [5.78, 2.22, 26.35], [5.78, -0.0, 27.14], [7.7, 3.33, 4.34], [7.7, 5.56, 5.12], [7.7, 5.57, 7.49], [9.62, 4.45, 8.25], [9.62, 4.45, 10.6], [7.7, 3.33, 11.39], [7.7, 3.33, 13.74], [7.7, 5.55, 14.54], [7.7, 5.55, 16.91], [7.7, 3.33, 17.7], [7.7, 3.33, 20.06], [9.63, 4.44, 20.84], [9.63, 4.44, 23.2], [7.7, 5.55, 23.99], [7.7, 5.55, 26.35], [7.7, 3.33, 27.14], [9.62, 6.67, 4.34], [9.62, 8.89, 5.12], [9.62, 8.89, 7.49], [11.55, 7.78, 8.26], [11.55, 7.78, 10.62], [9.62, 6.67, 11.4], [9.61, 6.68, 13.74], [9.61, 8.9, 14.5], [9.62, 8.89, 16.87], [9.62, 6.66, 17.69], [9.63, 6.66, 20.05], [11.55, 7.78, 20.84], [11.55, 7.78, 23.2], [9.62, 8.89, 23.99], [9.62, 8.89, 26.35], [9.62, 6.67, 27.14], [9.62, 0.0, 4.34], [9.63, 2.22, 5.13], [9.63, 2.22, 7.49], [11.56, 1.1, 8.3], [11.58, 1.09, 10.68], [9.62, 0.0, 11.39], [9.64, -0.0, 13.74], [9.62, 2.22, 14.53], [9.62, 2.22, 16.9], [9.64, -0.01, 17.68], [9.63, -0.01, 20.04], [11.55, 1.1, 20.84], [11.55, 1.11, 23.2], [9.62, 2.22, 23.99], [9.62, 2.22, 26.35], [9.62, -0.0, 27.14], [11.55, 3.33, 4.34], [11.55, 5.56, 5.12], [11.55, 5.56, 7.47], [13.47, 4.44, 8.26], [13.47, 4.44, 10.62], [11.54, 3.34, 11.39], [11.54, 3.32, 13.73], [11.56, 5.55, 14.54], [11.56, 5.55, 16.91], [11.56, 3.32, 17.68], [11.56, 3.32, 20.04], [13.48, 4.44, 20.84], [13.48, 4.44, 23.2], [11.55, 5.55, 23.99], [11.55, 5.55, 26.35], [11.55, 3.33, 27.14], [13.47, 6.67, 4.33], [13.47, 8.89, 5.12], [13.47, 8.89, 7.47], [15.4, 7.78, 8.26], [15.4, 7.78, 10.61], [13.47, 6.67, 11.39], [13.47, 6.66, 13.74], [13.48, 8.88, 14.54], [13.48, 8.88, 16.91], [13.48, 6.66, 17.71], [13.48, 6.66, 20.06], [15.4, 7.78, 20.84], [15.4, 7.78, 23.2], [13.48, 8.89, 23.99], [13.48, 8.89, 26.35], [13.48, 6.67, 27.14], [1.93, 2.08, 14.44]], "top_of_the_easiest_route_A": [[3.85, 1.11, 1.19], [1.92, 0.0, 1.98], [1.92, 0.0, 29.49], [3.85, 1.11, 30.28], [5.77, 4.44, 1.19], [3.85, 3.33, 1.98], [3.85, 3.33, 29.49], [5.77, 4.44, 30.28], [7.7, 7.78, 1.19], [5.77, 6.67, 1.98], [5.77, 6.67, 29.49], [7.7, 7.78, 30.28], [7.7, 1.11, 1.19], [5.77, 0.0, 1.98], [5.77, 0.0, 29.49], [7.7, 1.11, 30.28], [9.62, 4.44, 1.19], [7.7, 3.33, 1.98], [7.7, 3.33, 29.49], [9.62, 4.44, 30.28], [11.55, 7.78, 1.19], [9.62, 6.67, 1.98], [9.62, 6.67, 29.49], [11.55, 7.78, 30.28], [11.55, 1.11, 1.19], [9.62, 0.0, 1.98], [9.62, 0.0, 29.49], [11.55, 1.11, 30.28], [13.47, 4.44, 1.19], [11.55, 3.33, 1.98], [11.55, 3.33, 29.49], [13.47, 4.44, 30.28], [15.4, 7.78, 1.19], [13.47, 6.67, 1.98], [13.47, 6.67, 29.49], [15.4, 7.78, 30.28], [1.92, -0.02, 4.34], [1.92, 2.2, 5.12], [1.92, 2.19, 7.48], [3.85, 1.08, 8.27], [3.85, 1.06, 10.62], [1.92, -0.06, 11.35], [1.92, 2.0, 14.81], [1.94, 1.08, 17.33], [1.93, 0.23, 19.85], [3.86, 1.16, 20.84], [3.85, 1.14, 23.2], [1.93, 2.25, 23.99], [1.92, 2.24, 26.35], [1.92, 0.02, 27.14], [3.85, 3.32, 4.34], [3.85, 5.54, 5.13], [3.85, 5.52, 7.5], [5.76, 4.4, 8.3], [5.75, 4.38, 10.67], [3.82, 3.25, 11.49], [3.79, 3.21, 13.89], [3.83, 5.46, 14.59], [3.83, 5.46, 16.95], [3.76, 3.16, 17.73], [3.88, 3.37, 20.06], [5.79, 4.51, 20.84], [5.78, 4.49, 23.2], [3.85, 5.58, 23.99], [3.85, 5.57, 26.35], [3.85, 3.35, 27.14], [5.78, 6.65, 4.34], [5.77, 8.87, 5.13], [5.77, 8.85, 7.49], [7.7, 7.73, 8.27], [7.7, 7.7, 10.63], [5.76, 6.61, 11.43], [5.75, 6.59, 13.79], [5.73, 8.81, 14.57], [5.86, 9.06, 16.92], [5.78, 6.75, 17.69], [5.79, 6.74, 20.04], [7.7, 7.95, 20.7], [7.7, 7.87, 23.12], [5.78, 8.92, 23.98], [5.78, 8.91, 26.34], [5.78, 6.69, 27.13], [5.77, -0.02, 4.34], [5.77, 2.2, 5.12], [5.77, 2.19, 7.48], [7.7, 1.08, 8.27], [7.7, 1.07, 10.63], [5.78, -0.05, 11.42], [5.78, -0.05, 13.77], [5.79, 2.17, 14.59], [5.79, 2.21, 16.95], [5.78, -0.01, 17.71], [5.78, 0.03, 20.07], [7.7, 1.14, 20.85], [7.7, 1.14, 23.2], [5.78, 2.26, 23.98], [5.78, 2.24, 26.34], [5.78, 0.02, 27.13], [7.7, 3.32, 4.33], [7.7, 5.53, 5.14], [7.7, 5.5, 7.5], [9.64, 4.4, 8.3], [9.65, 4.38, 10.67], [7.7, 3.29, 11.43], [7.7, 3.29, 13.78], [7.7, 5.52, 14.57], [7.7, 5.6, 16.94], [7.7, 3.38, 17.73], [7.7, 3.37, 20.08], [9.61, 4.51, 20.84], [9.62, 4.49, 23.19], [7.7, 5.63, 23.94], [7.7, 5.6, 26.32], [7.7, 3.36, 27.12], [9.62, 6.65, 4.34], [9.62, 8.87, 5.13], [9.62, 8.85, 7.49], [11.55, 7.74, 8.28], [11.55, 7.73, 10.64], [9.63, 6.62, 11.43], [9.65, 6.59, 13.79], [9.67, 8.82, 14.57], [9.54, 9.06, 16.92], [9.61, 6.76, 17.69], [9.61, 6.74, 20.04], [11.55, 7.81, 20.85], [11.55, 7.8, 23.2], [9.62, 8.92, 23.98], [9.62, 8.91, 26.34], [9.62, 6.69, 27.13], [9.62, -0.02, 4.34], [9.62, 2.2, 5.12], [9.62, 2.19, 7.48], [11.54, 1.08, 8.26], [11.54, 1.06, 10.62], [9.62, -0.05, 11.42], [9.61, -0.05, 13.77], [9.61, 2.17, 14.58], [9.61, 2.21, 16.95], [9.62, -0.01, 17.71], [9.63, 0.03, 20.06], [11.54, 1.16, 20.84], [11.55, 1.14, 23.2], [9.62, 2.26, 23.98], [9.62, 2.24, 26.34], [9.62, 0.02, 27.13], [11.55, 3.32, 4.34], [11.55, 5.54, 5.13], [11.55, 5.52, 7.5], [13.47, 4.4, 8.29], [13.47, 4.38, 10.66], [11.58, 3.25, 11.49], [11.6, 3.21, 13.88], [11.57, 5.46, 14.58], [11.56, 5.47, 16.95], [11.63, 3.17, 17.72], [11.53, 3.37, 20.06], [13.48, 4.46, 20.85], [13.48, 4.47, 23.21], [11.55, 5.58, 23.99], [11.55, 5.57, 26.35], [11.55, 3.35, 27.14], [13.47, 6.65, 4.34], [13.47, 8.87, 5.12], [13.47, 8.86, 7.48], [15.4, 7.74, 8.28], [15.39, 7.73, 10.64], [13.47, 6.61, 11.42], [13.47, 6.6, 13.78], [13.47, 8.82, 14.56], [13.47, 8.84, 16.92], [13.47, 6.62, 17.72], [13.48, 6.68, 20.07], [15.4, 7.81, 20.85], [15.4, 7.8, 23.2], [13.48, 8.92, 23.99], [13.47, 8.91, 26.35], [13.47, 6.68, 27.14], [1.92, -0.12, 13.72]]}, "notes_on_the_results": {"doubts": ["For Ge in place of Si, with one Si vacancy, at the boundary: in DD-PBE0, the program doubts its electronic state at its highest point along [1-10].", "For Ge in place of Si, with one Si vacancy, at the boundary: in DD-PBE0, the program doubts its electronic state at its highest point along [11-2]."]}, "run_times": ["search for forms and paths on the learned potential PET-MAD, 2 runs (179 to 215 atoms): 3 to 1,249 s each on 16 vCPUs (AMD EPYC 9755, Intel Xeon).", "r²SCAN relaxations of forms, paths and saddles in the DFT code, 15 runs (179 atoms): 8 to 122 s each on one H100.", "search for forms and paths on the learned potential PET-MAD, 19 runs (179 to 215 atoms): 2 to 1,046 s each on 8 vCPUs (AMD EPYC, AMD EPYC 9755, Intel Xeon).", "force constants on the learned potential PET-MAD, from which DFT's optimiser starts, 5 runs (179 atoms): 57 to 126 s each on 8 vCPUs (AMD EPYC 9755).", "r²SCAN single point, with a search for lower electronic states, in the DFT code, 10 runs (179 to 180 atoms): 499 to 2,978 s each on 8 vCPUs (AMD EPYC 9755).", "HSE06 stresses of the perfect crystal, for its lattice, in the DFT code (2 atoms): 7 s on 16 vCPUs (AMD EPYC).", "HSE06 single point, with a search for lower electronic states, in the DFT code, 6 runs (179 to 216 atoms): 26 to 71 s each on one H100.", "r²SCAN electronic permittivity of the perfect crystal (2 atoms): 3 s on 16 vCPUs (AMD EPYC).", "DD-PBE0 stresses of the perfect crystal, for its lattice, in the DFT code (2 atoms): 12 s on 16 vCPUs (AMD EPYC).", "DD-PBE0 single point, with a search for lower electronic states, in the DFT code, 5 runs (179 to 215 atoms): 22 to 65 s each on one H100.", "PBEsol stresses of the perfect crystal, for its lattice, in the DFT code (2 atoms): 3 s on 16 vCPUs (AMD EPYC).", "PBEsol single point, with a search for lower electronic states, in the DFT code, 7 runs (179 to 216 atoms): 182 to 736 s each on 8 vCPUs (AMD EPYC, AMD EPYC 9755, Intel Xeon).", "r²SCAN band edges of the perfect crystal (2 atoms): 3 s on 16 vCPUs (AMD EPYC).", "HSE06 band edges of the perfect crystal (2 atoms): 5 s on 16 vCPUs (AMD EPYC).", "DD-PBE0 band edges of the perfect crystal (2 atoms): 5 s on 16 vCPUs (AMD EPYC).", "PBEsol band edges of the perfect crystal (2 atoms): 3 s on 16 vCPUs (AMD EPYC).", "r²SCAN relaxations of forms, paths and saddles in the DFT code, 10 runs (215 atoms): 408 to 5,167 s each on 8 vCPUs (AMD EPYC).", "r²SCAN relaxations of forms, paths and saddles in the DFT code (215 atoms): 4,975 s on 32 vCPUs (Intel Xeon).", "r²SCAN single point, with a search for lower electronic states, in the DFT code, 2 runs (215 to 216 atoms): 16 to 17 s each on one H200.", "r²SCAN single point, with a search for lower electronic states, in the DFT code, 4 runs (215 atoms): 15 to 79 s each on one H100.", "HSE06 single point, with a search for lower electronic states, in the DFT code (215 atoms): 29 s on one H200.", "DD-PBE0 single point, with a search for lower electronic states, in the DFT code, 2 runs (215 to 216 atoms): 23 to 28 s each on one H200."]}